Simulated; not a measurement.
{"material": "amorphous Hf₈₄Mg₁₆ oxide", "nominal_atomic_percent": {"Hf": 29.58, "Mg": 5.63, "O": 64.79}, "how_its_cells_were_made": "The learned potential PET-MAD-S 1.6 cooled 6 melts of about 100 atoms (starting temperature 4300 to 4500 K) at 94 to 290 K/ps, with its pressure corrected to DFT's, to 45% of their starting temperature, and then to 300 K in a few ps. VASP, in r²SCAN+rVV10 without spin, then relaxed each glass's atoms and volume at 0 K. Springs kept the hot anions from pairing. So fast a quench leaves more disorder than a real glass has, and the composition may really crystallise or unmix.", "cells": 6, "density": {"method": "The volume that VASP's r²SCAN+rVV10 gave after the learned potential's quench.", "known_error": "It was 4% from the measured density (root mean square) in 45 oxide glasses and dense films.", "g_per_cm3": 8.86}, "thermal_conductivity": {"method": "Calculated by the harmonic theory of Allen and Feldman, in r²SCAN+rVV10 without spin, by our plane-wave PAW DFT code. That relaxed each cell's atoms again at its volume, to 0.003 eV/Å, and found its force constants by perturbation theory, at 500 eV and Γ. They were interpolated to 4×4×4 wavevectors, with the long-ranged forces of the Born charges. A mode's diffusivity sums its couplings to the others by the heat flux, and we gave that sum's delta function a Gaussian's standard deviation of 1.1 to 1.2 meV, which is four spacings of the lower half of the modes. The modes have Bose–Einstein statistics, and the structure is frozen at every temperature. Anharmonicity, the long free paths of sound waves, any electrons' heat and a film's interfaces are left out.", "known_error": "It usually reads low, and it failed its check on films. For about 55 bulk oxide glasses at room temperature, it gave a median 0.8 of the measured value, and 0.65 to 1.1 for eight in ten. About a quarter of those were measured as diffusivities, which we multiplied by our own heat capacities. For 19 oxide and nitride films the median was 0.8 too, but that range was 0.5 to 1.6, and it predicted the changes between one laboratory's films no better than assuming none. In–Zn and In–Ga–Zn oxides read 0.45 to 0.75, and no oxide of Hf or Zr could be checked. Other temperatures are nearly unchecked, and the cold values can be much lower still, as Si₃N₄'s was at 100 K.", "numerical_tests": "In tests on three to fourteen oxide cells each, other k-points, a higher cutoff or HSE06 moved the value at 300 K by under 2%. Twice the atoms moved Al₂O₃'s by 2%, and SiO₂'s by −1 ± 8%. VASP's force constants, with our own sum, agreed within 3% in two cells.", "at_300_k_w_per_m_k": 0.846, "its_standard_error_over_the_cells": 0.01, "by_cell_at_300_k_w_per_m_k": {"1": 0.862, "2": 0.866, "3": 0.804, "4": 0.867, "5": 0.83, "6": 0.851}, "thermal_diffusivity_at_300_k_mm2_per_s": 0.327, "by_temperature_w_per_m_k": {"100 K": 0.407, "150 K": 0.567, "200 K": 0.691, "250 K": 0.781, "300 K": 0.846, "400 K": 0.928, "500 K": 0.973, "600 K": 1.0}}, "minimum_thermal_conductivity": {"method": "Cahill and Pohl's formula, for comparison, with the speeds of sound from Voigt's averages of VASP's r²SCAN+rVV10 elastic constants. For those a learned potential proposed how the ions follow a strain.", "known_error": "For about 75 oxides and nitrides, the value at 300 K was a median 1.0 times the measured one, and 0.7 to 1.6 for eight in ten. Such cells' Young's moduli average about a fifth under the measured ones, so the speeds are probably a tenth low.", "longitudinal_and_transverse_speeds_km_per_s": [4.81, 2.52], "at_300_k_w_per_m_k": 0.93, "at_high_temperature_w_per_m_k": 1.0}, "thermodynamics": {"method": "Our harmonic sums over the same r²SCAN+rVV10 modes of our DFT code, at constant volume.", "known_error": "They weren't checked against measurements. They leave out anharmonicity, expansion, the glass transition and the configurational entropy.", "heat_capacity_j_per_g_k": {"100 K": 0.121, "150 K": 0.181, "200 K": 0.23, "250 K": 0.266, "300 K": 0.292, "400 K": 0.326, "500 K": 0.345, "600 K": 0.357}, "vibrational_entropy_at_300_k_j_per_k_and_mole_of_atoms": 20.0, "zero_point_energy_mev_per_atom": 67.9}, "vibrations": {"method": "Our sums over the same harmonic r²SCAN+rVV10 modes and Allen–Feldman diffusivities of our DFT code, with the cells pooled. A participation ratio is 1 where all atoms share a mode's energy equally.", "known_error": "They weren't checked against measurements. In four cells of various glasses, VASP's wavenumbers agreed within about 5 cm⁻¹ (root mean square). So small a cell describes the lowest band poorly, and overstates a localised mode's participation ratio.", "columns": ["per cent of the modes", "their mean diffusivity in mm²/s", "per cent of the conductivity at 300 K", "their mean participation ratio at Γ", "per cent of the infrared intensity at Γ, by the Born charges of every cell"], "by_wavenumber_per_cm": {"0 to 50": [1.7, 0.8, 5.6, 0.17, 0.2], "50 to 100": [8.1, 0.452, 14.6, 0.23, 0.8], "100 to 150": [9.9, 0.387, 15.1, 0.25, 1.6], "150 to 200": [8.7, 0.324, 10.8, 0.31, 3.0], "200 to 250": [7.5, 0.251, 6.9, 0.34, 6.6], "250 to 300": [6.9, 0.264, 6.4, 0.34, 11.9], "300 to 350": [6.9, 0.28, 6.4, 0.35, 13.2], "350 to 400": [7.3, 0.309, 7.1, 0.35, 14.3], "400 to 450": [7.1, 0.32, 6.5, 0.35, 12.6], "450 to 500": [7.3, 0.301, 5.9, 0.33, 11.3], "500 to 550": [6.8, 0.278, 4.7, 0.32, 9.4], "550 to 600": [5.9, 0.279, 3.6, 0.29, 5.4], "600 to 650": [4.7, 0.265, 2.5, 0.26, 4.0], "650 to 700": [3.4, 0.274, 1.7, 0.27, 1.6], "700 to 750": [3.5, 0.237, 1.3, 0.22, 1.6], "750 to 800": [2.9, 0.171, 0.7, 0.16, 1.7], "800 to 850": [1.1, 0.083, 0.1, 0.07, 0.7], "850 to 900": [0.2, 0.037, 0.0, 0.04, 0.2]}}, "dielectric_response": {"method": "Perturbation theory in r²SCAN+rVV10 by our DFT code, on a shifted 2×2×2 mesh, with the ions' part from the harmonic modes at Γ. One soft mode can dominate that part in a cell, so these are medians over every cell.", "known_error": "These weren't themselves checked against measurements. In 356 oxide cells both constants were a median 2% above those of a method in VASP, whose static constant erred by about 25% against measured oxides. That one was 1.6 to 1.8 times too high for five of nine films with much La or Zr, and only 0.4 to 0.6 of the four highest measured constants, those of Nb₂O₅, SrTa₂O₆, LaLuO₃ and a bismuth borate.", "electronic_dielectric_constant": 4.23, "static_dielectric_constant": 20.1, "mean_born_charges_e": {"Hf": 4.93, "Mg": 2.19, "O": -2.44}}, "notes_on_the_results": {"remarks": ["1 of the 6 melts showed Bragg peaks at first, and ended amorphous only when cooled again, faster."]}, "run_times": ["r²SCAN+rVV10 relaxation, perturbation theory with a field and Allen–Feldman sums in our DFT code, 6 runs (99 to 102 atoms): 828 to 912 s each on 16 vCPUs (AMD EPYC)."]}